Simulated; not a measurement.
{"formula": "Ti6CoS2", "space_group": "P-62m", "property": "relaxed structure and formation energy", "method": {"name": "r²SCAN", "program": "dft", "known_error": "On compounds other than oxides and halides in our tests, it missed measured formation enthalpies by 0.06 eV per atom and volumes by 1.6% on average. Its competing phases and elements may have used any of our builds. Put on one zero, their energies agreed within 0.13 meV per atom in nine of ten, but about one magnetic run in fifty ended in another state."}, "notes": ["A learned potential took the relaxation's first steps, and DFT finished it. No distortion of lower symmetry was looked for, except any that an order of spins or orbitals brings, so the crystal may be unstable against one.", "The hull is built from a list of measured and predicted phases of these elements, in the same method. Most of those were relaxed by a learned potential and then loosely by DFT, which in a few left the potential's cell as it was.", "In our tests the cohesive energies of 22 transition metals missed by 0.4 eV per atom on average, and a compound carries its elements' errors in proportion.", "The states at the Fermi level are averaged over about 0.1 eV.", "A label such as Ti1 counts that element's sites, in the structure's order.", "Our list of phases has no other structure of this formula, so none was compared."], "structure": {"cell": {"a": 6.725, "c": 3.299}, "sites": [["Ti", "3f", 0.418, 0, 0], ["Ti", "3g", 0.7469, 0, 0.5], ["Co", "1a", 0, 0, 0], ["S", "2d", "1/3", "2/3", 0.5]], "relaxed_in": "r²SCAN", "before_relaxation": {"source": "a calculated one from the Open Quantum Materials Database", "space_group": "P-62m", "cell": {"a": 6.741, "c": 3.292}, "sites": [["Ti", "3f", 0.4177, 0, 0], ["Ti", "3g", 0.7463, 0, 0.5], ["Co", "1a", 0, 0, 0], ["S", "2d", "1/3", "2/3", 0.5]]}}, "values": {"formation_energy_eV_per_atom": -0.846, "energy_above_hull_meV_per_atom": 56, "cohesive_energy_eV_per_atom": 5.15, "band_gap_eV": 0.0, "states_at_fermi_level_per_eV_per_atom": 0.59, "unenhanced_sommerfeld_coefficient_mJ_per_K2_per_mol_of_atoms": 1.38, "density_g_per_cm3": 5.27, "volume_Å3_per_atom": 14.36, "magnetic_order": "none", "dimensions_of_bonding": 3, "is_polar": false, "nearest_neighbours_Å": {"Ti–Co": 2.37, "Ti–S": 2.55}, "neighbours": {"Ti1": "4 S at 2.61 Å, 12 Ti at 2.76 to 3.50 Å and 1 Co at 2.81 Å", "Ti2": "2 Co at 2.37 Å, 2 S at 2.55 Å and 10 Ti at 2.76 to 3.30 Å", "Co": "9 Ti (6 at 2.37 and 3 at 2.81 Å)", "S": "9 Ti (3 at 2.55 and 6 at 2.61 Å)"}, "shortest_distances_of_other_pairs_Å": {"Co–Co": 3.3}, "lowest_mixture_of_other_formulas": [{"formula": "Ti3S", "space_group": "Cmcm", "share_of_atoms": 0.444, "formation_energy_eV_per_atom": -0.92, "structure_is_from": "Alexandria"}, {"formula": "Ti2S", "space_group": "Pnnm", "share_of_atoms": 0.333, "formation_energy_eV_per_atom": -1.209, "structure_is_from": "the Materials Project"}, {"formula": "TiCo", "space_group": "Pm-3m", "share_of_atoms": 0.222, "formation_energy_eV_per_atom": -0.408, "structure_is_from": "the Materials Project"}], "energy_above_that_mixture_meV_per_atom": 56}, "notes_on_the_results": {"notes": ["Through its 4 S, Ti1 shares edges with 8 Ti, and corners with 16 Ti (Ti–S–Ti 70 to 141°). Through its 2 S, Ti2 shares edges with 2 Ti, and corners with 12 Ti (Ti–S–Ti 70 to 141°). That count leaves out Co.", "The formation energy is relative to ω-Ti (lower in r²SCAN than its usual form), ferromagnetic fcc Co (lower in r²SCAN than its usual form) and orthorhombic S₈.", "The relaxed crystal is itself among the listed phases, one from OQMD.", "No lower state came from starting with parallel or opposed spins."]}, "run_times": {"relaxation_and_ground_state": ["The learned potential PET-OMat, first guess at the structure, which DFT may not use (9 atoms): 16 s on 4 vCPUs (AMD EPYC).", "r²SCAN single point, 10 runs: from 10 s (9 atoms, 297 k-points, light settings) to 41 s (18 atoms, 162 k-points, spin-polarised, light settings) on 4 vCPUs (AMD EPYC), summing to 2.8 min.", "r²SCAN single point, 2 runs (18 atoms, spin-polarised, light settings): 25 s (198 k-points) and 27 s (216 k-points) on 16 vCPUs (AMD EPYC).", "r²SCAN relaxation (9 atoms, 432 k-points, 6 steps): 25 s on 4 vCPUs (AMD EPYC).", "r²SCAN single point with band energies (9 atoms, 432 k-points, bands at 162 k-points): 17 s on 4 vCPUs (AMD EPYC).", "Together these used 29 vCPU-minutes."]}}